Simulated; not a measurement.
{"formula": "La4Bi2O9", "space_group": "P1", "property": "point defect", "of": {"defect": "Dy on La's site", "site": ["La", "1a", 0, 0, 0]}, "method": {"name": "r²SCAN supercell at one k-point, searched from several starting structures in PBEsol, corrected for its size, and set against HSE06's band edges, with the 4f electrons of Dy held in the core, as many as Dy³⁺ has", "program": "VASP 6.6.1, with our DFT code for the band edges and the permittivity, and pydefect 0.10.1 for the correction", "known_error": "This sort of defect wasn't checked systematically, but donors' levels deeper than 0.1 eV were 0.4 eV from measured ones on average, and anion vacancies' 0.6 eV; any level at which the 4f shell of Dy gains or loses an electron is missing, and so is any charge that needs one; formation energies were 0.5 eV off for Schottky and Frenkel pairs, nearly all in halides, and a like calculation of neutral oxygen vacancies was 0.8 eV off."}, "notes": ["An electron that might trap itself beside it wasn't sought. Only the nearest neighbours are listed, so longer bonds may be left out. In such a compound of Bi, HSE06's gap may be too wide as well as too narrow, and the levels' depths err with it. The edges' error also passes into the formation energies of charged states, and of those with a shallow or localised carrier.", "The remaining notes are on the crystal's structure and ground state.", "With spin–orbit coupling a gap in r²SCAN is usually too narrow, so it needn't be nearer the real one than the gap without."], "caution": "Some of these results are doubtful; see the notes after them.", "structure": {"cell": {"a": 5.815, "b": 5.842, "c": 9.325, "alpha": 108.78, "beta": 93.94, "gamma": 92.45}, "sites": [["La", "1a", 0, 0, 0], ["La", "1a", 0.0092, 0.3597, 0.723], ["La", "1a", 0.0465, 0.6783, 0.3611], ["La", "1a", 0.5638, 0.4941, 0.0176], ["Bi", "1a", 0.4609, 0.8434, 0.7441], ["Bi", "1a", 0.6219, 0.0811, 0.3179], ["O", "1a", 0.1668, 0.598, 0.5796], ["O", "1a", 0.2702, 0.1703, 0.8591], ["O", "1a", 0.2928, 0.7077, 0.9003], ["O", "1a", 0.3832, 0.7468, 0.2599], ["O", "1a", 0.7608, 0.6578, 0.844], ["O", "1a", 0.7666, 0.1747, 0.8648], ["O", "1a", 0.8241, 0.8332, 0.1748], ["O", "1a", 0.837, 0.3302, 0.2028], ["O", "1a", 0.8519, 0.0498, 0.4926]], "relaxed_in": "r²SCAN", "starting_structure": "a calculated one from the Materials Project"}, "values": {"host_band_gap_eV": 3.61, "stable_charges": [0], "further_charges_may_be_stable": true, "transition_levels": [], "formation_energy_with_fermi_level_at_valence_band_top_eV": {"0": 0.18}, "formation_energy_with_fermi_level_in_mid_gap_eV": 0.18, "growth_for_these_energies": {"favours_the_defect": "most", "chemical_potentials_from_elements_at_0_K_eV": {"Dy": -8.13, "La": -7.56}, "in_equilibrium_with": ["the phases into which the crystal would decompose, in its place", "solid La₂O₃ from the Materials Project", "solid Dy₂O₃ from the Materials Project"]}}, "ground_state": {"method": "r²SCAN", "program": "our DFT code", "energy_above_hull_meV_per_atom": 96, "magnetic_order": "none"}, "notes_on_the_results": {"notes": ["Charges from +2 to −2 were calculated, in a supercell of 60 atoms whose images lie 10.6 Å apart. There, at one mean-value k-point, away from Γ, VASP relaxed 21 defect structures with PBEsol, and then, with r²SCAN, the best at each charge that the defect held. A relaxation stops, often at its first step in the second functional, once it is predicted to gain under 4 meV more in the first or 8 meV in the second, and that gain is counted. One that runs out of steps may have up to 50 meV left. The size correction (after Kumagai and Oba) uses a static permittivity of 11 to 25 by axis. Of three sites it is on the one that is lowest at a charge of 0, by 0.18 and 0.22 eV in PBEsol. Its other charges were started only there, and on another site its levels may differ. Of the four sites that La has, only three were calculated.", "Aligned by the mean electrostatic potential, HSE06's valence-band top lies 0.43 eV below r²SCAN's, and its conduction-band bottom 0.29 eV above r²SCAN's, whose gap is 2.89 eV with the supercell's settings. These values leave out spin–orbit coupling, which narrows the ground state's gap by 0.13 eV. Unless it is said below, a deep level stays put while those edges move, so its depth changes by that edge's shift.", "At a charge of 0, it has 6 O at 2.17 to 2.37 Å, where La had 6 O at 2.28 to 2.50 Å. At a charge of −2, it has 6 O at 2.20 to 2.38 Å, where La had 6 O at 2.28 to 2.50 Å, and one O atom has moved 2.1 Å off its site. At a charge of +1 the defect has the localised hole. 28% of its orbital is on one O, with 22% on one Bi and 31% in all on three more O, up to 4.3 Å away. The first O's 2 bonds to La, of 2.31 to 2.41 Å, lengthen by between 0.09 and 0.16 Å, and its bond to Bi, of 2.31 Å, shortens by 0.11 Å. The O moves 0.22 Å relative to those neighbours.", "These energies put the crystal 96 meV per atom above its competing phases of other formulas, so it is taken as level with them, which narrows the chemical potentials' range or fixes them.", "The following capture's numbers are only for information, and aren't settled, since the energy of one of its two charges isn't. At a charge of −2 the defect can capture a hole from the valence-band top, which frees 2.34 eV. The atoms then rearrange, by 12.2 amu^½ Å in mass-weighted distance, and give 0.79 eV to phonons, so the emission peaks at 1.56 eV. Of that relaxation, 0.30 eV is the correction for the cell's size, mostly for the ions' polarisation beyond it. The motion and its forces are only those within the cell. An atom moves by 1.5 Å or more, so that distance is too long if a like site lies nearer. By the forces that set off that motion, the phonons' mean energy is 45 meV, and so the Huang–Rhys factor is 17. That makes the band 0.44 eV wide at half its height in the cold, and 0.53 eV at 300 K. The two states' parabolas cross 0.77 eV up, which is the classical barrier to capture without light. Any error in HSE06's gap passes into these energies. This capture is at the level (−1/−2), 2.34 eV above the valence-band top and 1.26 eV below the conduction-band bottom. That isn't among the levels above, since the state at a charge of −1 misses being stable by 0.41 eV where it comes nearest. In that state, with one unpaired electron and 48% of the atoms' spin on one Bi, it has 6 O at 2.17 to 2.39 Å, where La had 6 O at 2.28 to 2.50 Å.", "At a charge of −2 at least one starting structure didn't settle, or rearranged the whole cell, and is left out. The 4f electrons of Dy are held in the core, so any band edge, level or trapping that they would bring is left out. Much of the conduction-band bottom lies on La, whose 4f levels r²SCAN misplaces, so the defect's levels are less sure than usual.", "These further numbers aren't settled. A state at a charge of +2 isn't counted, since this method can't put a further, loosely held hole on the same footing as the trapped first one. If it is counted, then by r²SCAN's own states, at +2, +1, 0, −1 and −2, without the trapped one, (+2/0) lies 0.62 eV above the valence-band top.", "At a charge of −2, but for the move of the conduction-band bottom to HSE06's, electrons are bound hardly more deeply than in the perfect crystal, if at all, and may lie on the host. So that charge isn't counted. A hole traps itself beside it by 0.83 eV, and in the perfect crystal by 0.76 eV, so the defect hardly binds it, and the energy and levels at a charge of +1 aren't counted. Whether a charge more negative than 0 is stable isn't known, since that turns on an energy that this method can't give.", "These numbers aren't settled, and are only for information. With the Fermi level at the valence-band top, the formation energy came out at −0.66 eV at a charge of +1, 3.34 eV at −1 and 5.69 eV at −2. A localised carrier's energy is from an orbital of the distorted cell without it, and moves with its band edge from r²SCAN to HSE06. Counted from the valence-band top, the runs put the level (+1/0) at 0.83 eV and the level (0/−2) at 2.75 eV.", "O₂ is taken as no richer than at 1000 K and 1 bar, and all else is at 0 K. No growth is in equilibrium with so unstable a crystal. Its own atoms' chemical potentials are on average 0.10 eV higher than those that are used, and one element's may be many times that, which would shift the formation energies, but not the levels.", "The remaining notes are on the crystal's structure and ground state.", "The crystal's relaxation moved far from the starting structure.", "Without spin–orbit coupling, a wide gap in r²SCAN of an oxide of Bi is typically within about 10% of the measured edge of absorption."]}, "run_times": {"this_property": ["Our DFT code, r²SCAN single point (15 atoms, 36 k-points): 20 s on 4 vCPUs (Intel Xeon 6975P-C).", "Our DFT code, HSE06 single point with band energies (15 atoms, 36 k-points, bands at 3 k-points): 2.9 min on 16 vCPUs (AMD EPYC).", "Our DFT code, r²SCAN single point with band energies (15 atoms, 75 k-points, bands at 4 k-points): 68 s on 4 vCPUs (Intel Xeon Platinum 8124M).", "Our DFT code, r²SCAN DFPT Γ-point phonons, permittivity and Born charges with their ground state (15 atoms, 36 k-points, further k-points of its own for the field's response): 65 s on 16 vCPUs (AMD EPYC).", "pydefect, finite-size charge corrections, 26 runs: 2 to 4 s each on 4 vCPUs (AMD EPYC), summing to 64 s.", "Its runs, timed or not, include those on the perfect crystal, and any on an element, but not those behind its hull of competing phases."]}}